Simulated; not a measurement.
{"formula": "Y8PdS3", "space_group": "P6_3mc", "property": "magnetic ground state among collinear orders", "method": {"name": "r²SCAN+rVV10", "program": "dft", "known_error": "On metals with no moment on V to Ni or in an f shell in our tests, it told rightly whether a magnet has a net moment or is an antiferromagnet in 4 of 7, gave moments to 7 of 18 that have no magnetic order, and made weak magnets' moments several times too large. Its competing phases and elements may have used any of our builds. Put on one zero, their energies agreed within 0.13 meV per atom in nine of ten, but about one magnetic run in fifty ended in another state."}, "notes": ["The moments are spins alone, and a site's is that within a sphere whose radius is about 0.4 of its atom's shortest bond.", "A label such as Y1 counts that element's sites, in the structure's order.", "The polarisation is averaged over about 0.1 eV, and is negative since it favours the spin of the negative moments."], "caution": "Some of these results are doubtful; see the notes after them.", "structure": {"cell": {"a": 7.661, "c": 12.673}, "sites": [["Y", "2a", 0, 0, 0], ["Y", "2b", "1/3", "2/3", 0.2409], ["Y", "6c", 0.1598, 0.8402, 0.7462], ["Y", "6c", 0.4945, 0.5055, 1.0015], ["Pd", "2b", "1/3", "2/3", 0.6303], ["S", "6c", 0.1695, 0.8305, 0.3739]], "relaxed_in": "r²SCAN+rVV10", "starting_structure": "a calculated one from the Alexandria database"}, "values": {"magnetic_order": "ferrimagnetic", "kind_of_order_is_decided_in_this_method": false, "net_moment_μB_per_formula_unit": 0.01, "magnetisation_T": 0.0, "site_moments_μB": {"Y1": -0.12, "Y2": 0.12, "Y3": 0.06, "Y4": -0.08, "Pd": 0.04}, "spin_polarisation_at_fermi_level_percent": -6, "list_of_orders": [{"order": "weak moments", "energy_meV_per_magnetic_atom": 0}, {"order": "no moments", "energy_meV_per_magnetic_atom": 4.7}]}, "ground_state": {"method": "r²SCAN+rVV10", "program": "dft", "energy_above_hull_meV_per_atom": 107}, "notes_on_the_results": {"notes": ["By their coarse meshes of k-points, the list's energies can be several meV off.", "The magnetic order is undecided, since the lowest states are too close to rank with confidence. The values are for one of them. Spins are parallel out to 3.67 Å, and opposed in all of the Y2–Y4 pairs at 3.71 Å and in all of the Y1–Y3 pairs at 3.77 Å. The pairs that S bridges at over 140° are Y–S–Y at 5.47 Å (176°) and 5.51 Å (178°), all opposed. DFT often gives a metal weak moments that the real one lacks, so this one's may not be real.", "This is the lowest state found from two collinear starts. The list's distances and energies, per Y, are from rougher runs with fewer k-points, on the structure relaxed from parallel spins. With the two compared states relaxed and with the full k-points, the best other state whose large spins aren't parallel, which has no moments, lies 3.3 meV per Y higher."]}}